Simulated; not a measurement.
{"formula": "Ca4Ag2Zn", "space_group": "R-3m", "property": "electric field gradients and quadrupole couplings", "method": {"name": "r²SCAN", "program": "dft", "known_error": "In our tests on 74 crystals, 83 quadrupole couplings of various elements lay typically 10% from the measured ones, and within 25% four times in five, though small ones can be far off."}, "notes": ["The gradients are for atoms at rest. Vzz is the tensor's principal value of largest size. A coupling is the size of eQVzz/h, for the isotope's tabulated quadrupole moment Q (Stone, IAEA, INDC(NDS)-0833, 2021). A site's number counts its element's sites in the structure's order."], "caution": "Some of these results are doubtful; see the notes after them.", "values": {"sites": {"Ca1": {"Vzz_1e21_V_per_m2": -1.32, "asymmetry": 0.0, "isotope": "43Ca", "quadrupole_coupling_size_MHz": 1.3, "highest_NQR_line_MHz": 0.279}, "Ca2": {"Vzz_1e21_V_per_m2": 1.73, "asymmetry": 0.0, "isotope": "43Ca", "quadrupole_coupling_size_MHz": 1.71, "highest_NQR_line_MHz": 0.366}, "Ag": {"Vzz_1e21_V_per_m2": 1.38, "asymmetry": 0.0}, "Zn": {"Vzz_1e21_V_per_m2": 1.4, "asymmetry": 0.0, "Vzz_axis": "along c (towards a neighbouring Ca)", "isotope": "67Zn", "quadrupole_coupling_size_MHz": 4.12, "highest_NQR_line_MHz": 1.24}}}, "structure": {"cell": {"a": 5.213, "c": 25.081}, "sites": [["Ca", "6c", 0, 0, 0.1248], ["Ca", "6c", 0, 0, 0.3753], ["Ag", "6c", 0, 0, 0.2521], ["Zn", "3a", 0, 0, 0]], "relaxed_in": "r²SCAN", "starting_structure": "a calculated one from the Alexandria database"}, "ground_state": {"method": "r²SCAN", "program": "dft", "energy_above_hull_meV_per_atom": 69, "magnetic_order": "none"}, "notes_on_the_results": {"notes": ["At Ca1, Ca2 and Ag, a coarser mesh of k-points may change the gradient by up to a quarter, or by 0.04 × 10²¹ V/m² where it is small."]}, "run_times": {"this_property": ["r²SCAN single point with electric field gradients, 2 runs (7 atoms): 13 s (2,048 k-points) and 15 s (1,323 k-points) on 16 vCPUs (AMD EPYC)."]}}